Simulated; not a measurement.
{"formula": "Li3PS4", "space_group": "Pmn2_1", "property": "surface energy and band edges", "of": {"face": "(1 0 0)", "termination": "Li, with S at 0.20 Å beneath it as cut"}, "method": {"name": "r²SCAN on a slab, with HSE06 for the band edges that are marked so", "program": "dft", "known_error": "In our tests on ten faces, ionisation energies were on average 0.4 eV off in HSE06 and 0.8 in r²SCAN, and up to 1.1 and 1.7 too low (MgO), and seven faces' affinities 0.3 and 0.4 eV off on average, and up to 0.9 and 1.2; the surface energy is untested."}, "notes": ["The band edges are the crystal's own, and leave out the face's states in the gap.", "The cut parts a slightly buckled plane of atoms, and a face that ends in the whole plane can have very different values.", "The cut breaks 14.7 Li–S (2.39 to 2.56 Å) bonds per nm², for the two new faces together.", "The slab is bare and stoichiometric. A learned potential (PET-OMat) chose its cut and starting positions, from which r²SCAN relaxed it, with its middle held. A reconstruction may have been missed.", "The remaining notes are on the crystal's structure and ground state.", "The gap in r²SCAN is typically 20 to 30% too narrow, by our tests."], "caution": "Some of these results are doubtful; see the notes after them.", "values": {"surface_energy_J_per_m2": 0.46, "ionisation_energy_eV": 6.34, "electron_affinity_eV": 3.17, "ionisation_energy_hse06_eV": 6.83, "electron_affinity_hse06_eV": 2.9, "gap_at_face_eV": 2.7, "filled_surface_states_above_valence_top_eV": 0.46, "tensile_surface_stress_averaged_over_directions_N_per_m": 0.7, "outer_atoms_move_out_from_slab_middle_A": {"Li": -0.68}}, "structure": {"cell": {"a": 7.732, "b": 6.578, "c": 6.188}, "sites": [["Li", "2a", 0, 0.1467, 0], ["Li", "4b", 0.2435, 0.3162, 0.4904], ["P", "2a", 0, 0.8181, 0.4898], ["S", "2a", 0, 0.1117, 0.6001], ["S", "2a", 0, 0.8096, 0.1583], ["S", "4b", 0.2177, 0.6727, 0.5993]], "relaxed_in": "r²SCAN", "starting_structure": "a calculated one from the Materials Cloud three-dimensional crystals database, as copied in the data set Massive Atomic Diversity", "slab": {"atoms": 48, "thickness_A": 23.2, "surface_cell": {"a": 6.19, "b": 6.58, "gamma": 90.0}}}, "ground_state": {"method": "r²SCAN", "program": "dft", "energy_above_hull_meV_per_atom": 0, "magnetic_order": "none"}, "notes_on_the_results": {"notes": ["Relaxing moves Li atoms by up to 1.3 Å, so the values are of a face that has rearranged, and may no longer end as it was cut.", "Another cut of this face gives 0.46 J/m²."]}, "run_times": {"this_property": ["The learned potential PET-OMat, first guess at the structure, which DFT may not use (16 atoms): 9 s on 4 vCPUs (AMD EPYC).", "The learned potential PET-OMat, screening and relaxations of candidate slabs, 3 runs (at most 128 atoms): from 52 s (1 face) to 7.4 min (13 faces) on 16 vCPUs (AMD EPYC), summing to 9.9 min.", "r²SCAN relaxation in a fixed cell, 8 runs (cell with vacuum): from 13 s (32 atoms, 9 k-points, 4 steps) to 25 s (48 atoms, 9 k-points, 4 steps) on 16 vCPUs (AMD EPYC), summing to 2.6 min.", "r²SCAN single point, 7 runs (cell with vacuum): from 13 s (48 atoms, 8 k-points) to 19 s (48 atoms, 16 k-points) on 16 vCPUs (AMD EPYC), summing to 1.8 min.", "r²SCAN single point, 8 runs: from 9 s (16 atoms, 48 k-points) to 28 s (48 atoms, 4 k-points, cell with vacuum) on 4 vCPUs (AMD EPYC), summing to 2.2 min.", "r²SCAN single point with band energies, 4 runs (cell with vacuum): from 24 s (64 atoms, 8 k-points, bands at 14 k-points) to 33 s (48 atoms, 16 k-points, bands at 16 k-points) on 16 vCPUs (AMD EPYC), summing to 2.0 min.", "r²SCAN single point with band energies, 2 runs (16 atoms, bands at 1 k-point): 10 s (36 k-points) and 11 s (3×3×3 k-mesh) on 4 vCPUs (AMD EPYC).", "HSE06 single point with band energies (16 atoms, 3×3×3 k-mesh, bands at 5 k-points): 11 s on 16 vCPUs (AMD EPYC).", "HSE06 single point, 4 runs (4 k-points, cell with vacuum): from 18 s (32 atoms) to 53 s (48 atoms) on 16 vCPUs (AMD EPYC), summing to 1.9 min.", "Together these used 5.1 vCPU-hours.", "These runs were for 4 cuts of its faces together."]}}